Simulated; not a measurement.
{"material": "Al0.67Sc0.33N with Ga on 16.7% of the cation sites, as a (0001) film at +3% biaxial strain", "wanted": "its permittivity, stiffness and piezoelectric constants", "series": ["Al0.67Sc0.33N with 8 X on cation sites, in a cell of 48 formula units, as a film at +3% strain: the element X changes", "Al0.67Sc0.33N with n Ga on cation sites, in a cell of 48 formula units, as a film at +3% strain: the number n changes", "Al0.67Sc0.33N with 8 Ga on cation sites, in a cell of 48 formula units, as a film: the strain changes"], "method": "Plane-wave PAW DFT in our DFT code, at 0 K, in a neutral periodic cell of 48 formula units, Al24Sc16Ga8N48, with a smooth cutoff centred at 570 eV (510 in HSE06). Structures were searched with the learned potential PET-MAD, and relaxed on the forces of r²SCAN+rVV10. The cations are in one fixed quasi-random arrangement. The film is a bulk cell with no surfaces, whose plane is held at this strain from the same composition's stress-free wurtzite phase (positive is tensile). Its height is free. Values in r²SCAN, PBEsol and LDA are each relaxed again in that functional, on its own lattice. Gaps are between the last filled and the first empty level on four k-points that include Γ, after a search for lower electronic states, and HSE06's are on the r²SCAN+rVV10 structures. Optical permittivities and Born charges are by perturbation theory, on k-points that our DFT code refines. The ions' harmonic response, the stiffness and the Berry phases are by finite differences on the k-point (¼, ¼, ¼).", "definitions": "Permittivities are relative and at fixed strain, stiffnesses are at fixed field, and piezoelectric constants are the proper ones. All are those of one domain, with no part from moving walls, hopping defects or a change of phase. Axis 3 is c, from a cation to the anion that it bonds along c, and the tensors are averaged about it. d33f = e33/C33 and e31f = e31 − e33·C13/C33 are a clamped film's, kt² = e33²/(e33² + ε₀·ε33·C33), and the sound speed is the longitudinal one at open circuit. Stiffnesses are the slopes of the stress in the strained state, and C13 is that of σ3. The effective polar frequency is that at which one vibration with all the Born charges' strength would give the ions' part of the permittivity. The shifts are means along axis 3, for a field or a strain along it, and linearity is tested only there. Coordinations are Hoppe's effective ones.", "known_errors": ["Mean errors of r²SCAN+rVV10 against measurements at room temperature, with marks that were set beforehand: undoped wurtzites' stiffness, 5% on 15 values (mark 10%); undoped wurtzites' piezoelectric constants, 17% on 6 values (mark 20%); undoped wurtzites' static permittivity, 8% on 5 values (mark 15%); AlScN's stiffness, 5% on 14 values (mark 10%) and 8% on 6 changes with doping (mark 50%); AlScN's piezoelectric constants e, 10% on 11 values (mark 20%) and 22% on 2 changes with doping (mark 50%); AlScN's piezoelectric constants d, 13% on 7 values (mark 30%); d33 in wurtzite alloys other than AlScN, 57% on 4 values (mark 30%), which misses; their gain in d33, 37% on 6 changes with doping (mark 50%); AlN alloys' coupling, 36% on 7 values (mark 30%) and 65% on 2 changes with doping (mark 50%), which misses; AlN alloys' sound speed, 6% on 5 values (mark 7%) and 20% on 3 changes with doping (mark 50%); AlN alloys' static permittivity, 19% on 8 values (mark 20%); wurtzites' optical permittivity, 12% on 11 values (mark 10%) and 37% on 5 changes with doping (mark 50%), which misses.", "For AlN and its alloys alone, the sizes were off by these amounts: static permittivity −35 to +15% (9 values); constants e −13 to +24% (14 values); constants d −22 to +28% (9 values); coupling −4 to +94% (7 values); stiffness −16 to +14% (19 values); optical permittivity −6 to −3% (3 values).", "Most alloys' measured values are films' or resonators', and laboratories differ by up to about half, so that error may not all be the method's. Strained films, GaN's piezoelectric constants and hosts other than AlN, GaN and ZnO weren't checked against measurements.", "Against denser k-meshes, in three alloys, the semilocal permittivities, stiffnesses and e33 moved by 0.2% at most, and the shears' e by under 2%.", "In 8 polar cells VASP, along our DFT code's patterns of shifts, differed on average by 12.6% in the ions' part of ε33, 1.2% in e33 and 0.3% in C33.", "In 12 nitride alloys, the standard deviation between two or three quasi-random arrangements was 0 to 8% in e33, 1 to 12% in d33f and 0 to 5% in ε33."], "phases": {"wurtzite": {"static_permittivity_33": {"r²SCAN+rVV10": 16.22, "r²SCAN": 16.07, "PBEsol": 17.86, "LDA": 17.74}, "static_permittivity_11": {"r²SCAN+rVV10": 10.31, "r²SCAN": 10.38, "PBEsol": 10.89, "LDA": 10.65}, "optical_permittivity_33": {"r²SCAN+rVV10": 5.54, "r²SCAN": 5.51, "PBEsol": 6.11, "LDA": 6.04}, "optical_permittivity_11": {"r²SCAN+rVV10": 5.26, "r²SCAN": 5.24, "PBEsol": 5.72, "LDA": 5.66}, "e33_C_per_m2": {"r²SCAN+rVV10": 3.41, "r²SCAN": 3.29, "PBEsol": 3.69, "LDA": 3.86}, "e31_C_per_m2": {"r²SCAN+rVV10": -0.62, "r²SCAN": -0.57, "PBEsol": -0.68, "LDA": -0.75}, "e15_C_per_m2": {"r²SCAN+rVV10": -0.08, "r²SCAN": -0.06, "PBEsol": -0.1, "LDA": -0.11}, "d33f_pm_per_V": {"r²SCAN+rVV10": 21.65, "r²SCAN": 20.64, "PBEsol": 27.23, "LDA": 27.51}, "e31f_C_per_m2": {"r²SCAN+rVV10": -3.31, "r²SCAN": -3.07, "PBEsol": -4.05, "LDA": -4.38}, "thickness_coupling_kt2_percent": {"r²SCAN+rVV10": 33.9, "r²SCAN": 32.3, "PBEsol": 38.8, "LDA": 40.3}, "C33_GPa": {"r²SCAN+rVV10": 157, "r²SCAN": 159, "PBEsol": 135, "LDA": 140}, "C11_GPa": {"r²SCAN+rVV10": 280, "r²SCAN": 278, "PBEsol": 268, "LDA": 284}, "C12_GPa": {"r²SCAN+rVV10": 131, "r²SCAN": 125, "PBEsol": 131, "LDA": 142}, "C13_GPa": {"r²SCAN+rVV10": 124, "r²SCAN": 121, "PBEsol": 124, "LDA": 132}, "C44_GPa": {"r²SCAN+rVV10": 116, "r²SCAN": 115, "PBEsol": 110, "LDA": 116}, "sound_speed_along_c_km_per_s": {"r²SCAN+rVV10": 7.95, "r²SCAN": 7.93, "PBEsol": 7.64, "LDA": 7.76}, "gap_eV": {"r²SCAN+rVV10": 2.96, "r²SCAN": 3.03, "PBEsol": 2.47, "LDA": 2.37, "HSE06": 3.82}, "lattice_constants_A": {"r²SCAN+rVV10": [3.368, 4.846], "r²SCAN": [3.371, 4.871], "PBEsol": [3.372, 4.813], "LDA": [3.347, 4.751]}, "what_explains_them_in_r²SCAN+rVV10": {"c_over_a": 1.439, "mean_u": 0.4118, "least_and_most_buckling_of_a_column_A": [0.22, 0.54], "volume_per_cation_site_A3": 23.8, "density_g_per_cm3": 3.775, "by_element": {"Al": {"coordination": 4.0, "bond_A": 1.925, "bader_charge_e": 2.49, "born_charge_11_33_e": [2.66, 2.81], "shift_against_N_pm_per_MV_per_cm": 0.35, "shift_against_N_pm_per_percent_of_strain": 1.56}, "Sc": {"coordination": 4.1, "bond_A": 2.11, "bader_charge_e": 1.9, "born_charge_11_33_e": [2.99, 3.43], "shift_against_N_pm_per_MV_per_cm": 0.61, "shift_against_N_pm_per_percent_of_strain": 2.43}, "Ga": {"coordination": 4.0, "bond_A": 1.984, "bader_charge_e": 1.63, "born_charge_11_33_e": [2.7, 2.95], "shift_against_N_pm_per_MV_per_cm": 0.4, "shift_against_N_pm_per_percent_of_strain": 1.36}, "N": {"coordination": 3.8, "bond_A": 1.979, "bader_charge_e": -2.15, "born_charge_11_33_e": [-2.78, -3.04]}}, "mean_stress_in_the_plane_GPa": 7.8, "effective_polar_frequency_11_33_per_cm": [562, 422], "ions'_part_of_the_permittivity_33": {"linear": 10.68, "between fields of ±1 MV/cm": 10.66}, "with_the_ions_clamped": {"e33_C_per_m2": -0.38, "C33_GPa": 330}, "ions'_part_of_e33_C_per_m2": {"linear": 3.79, "between strains of ±0.5%": 3.79}}}}, "changes": {"from": "Al0.67Sc0.33N with Ga on 16.7% of the cation sites, as a (0001) film at 0% biaxial strain", "the wurtzite phase's static permittivity along c": {"r²SCAN+rVV10": 3.17, "r²SCAN": 3.04, "PBEsol": 3.95, "LDA": 4.02, "methods_agree_on_the_sign": "yes"}, "the wurtzite phase's e33, in C/m²": {"r²SCAN+rVV10": 1.07, "r²SCAN": 1.06, "PBEsol": 1.26, "LDA": 1.26, "methods_agree_on_the_sign": "yes"}, "the wurtzite phase's d33 with its plane clamped, in pm/V": {"r²SCAN+rVV10": 10.86, "r²SCAN": 10.5, "PBEsol": 14.9, "LDA": 14.54, "methods_agree_on_the_sign": "yes"}, "the wurtzite phase's thickness coupling kt², in %": {"r²SCAN+rVV10": 16.0, "r²SCAN": 15.9, "PBEsol": 19.2, "LDA": 18.6, "methods_agree_on_the_sign": "yes"}, "the wurtzite phase's C33, in GPa": {"r²SCAN+rVV10": -60, "r²SCAN": -61, "PBEsol": -62, "LDA": -60, "methods_agree_on_the_sign": "yes"}}, "r²SCAN+rVV10_structure_of_the_wurtzite_phase": {"cell_A": [[10.103, 0.0, 0.0], [0.0, 11.666, 0.0], [0.0, 0.0, 9.692]], "fractional_positions": {"Al": "0.9994 0.0101 0.0040; 0.1662 0.2418 0.0046; 0.9975 0.1596 0.2537; 0.9945 0.0073 0.5059; 0.9939 0.1690 0.7561; 0.1566 0.9261 0.2567; 0.9899 0.4942 0.5108; 0.9973 0.6709 0.7463; 0.1591 0.9221 0.7519; 0.3333 0.1676 0.2631; 0.5058 0.4055 0.2655; 0.5117 0.2471 0.5042; 0.3416 0.4961 0.0128; 0.5001 0.7479 0.0029; 0.5102 0.9197 0.2578; 0.5133 0.7499 0.5051; 0.5041 0.9116 0.7501; 0.8337 0.2429 0.0056; 0.6694 0.1603 0.2573; 0.8325 0.2490 0.5035; 0.6747 0.1651 0.7521; 0.8368 0.9225 0.2565; 0.6775 0.5007 0.5021; 0.8406 0.9245 0.7514", "Sc": "0.1603 0.4103 0.2335; 0.9979 0.4987 0.9801; 0.1622 0.7561 0.9963; 0.1571 0.7554 0.4892; 0.3326 0.9992 0.9982; 0.5004 0.2519 0.9953; 0.3361 0.9961 0.4855; 0.3290 0.1653 0.7311; 0.5054 0.4180 0.7334; 0.3388 0.6726 0.2418; 0.3295 0.4950 0.4823; 0.3338 0.6683 0.7409; 0.6698 0.9999 0.9904; 0.8315 0.4107 0.2410; 0.8358 0.7582 0.9874; 0.6702 0.6687 0.2394", "Ga": "0.1515 0.2539 0.5021; 0.1650 0.4130 0.7591; 0.9927 0.6718 0.2574; 0.6730 0.9993 0.5076; 0.8301 0.4109 0.7559; 0.6581 0.4954 0.0061; 0.8276 0.7516 0.5078; 0.6721 0.6680 0.7582", "N": "0.9973 0.0026 0.2005; 0.1650 0.2292 0.2017; 0.9902 0.1655 0.4492; 0.1435 0.4154 0.4486; 0.9994 0.0081 0.7004; 0.1460 0.2535 0.7032; 0.9991 0.1717 0.9520; 0.1819 0.4073 0.9713; 0.9946 0.5138 0.1932; 0.1580 0.7632 0.2212; 0.9840 0.6552 0.4632; 0.1481 0.9304 0.4506; 0.9976 0.5017 0.7140; 0.1540 0.7596 0.7116; 0.0000 0.6686 0.9392; 0.1526 0.9298 0.9488; 0.3366 0.0013 0.2276; 0.5015 0.2438 0.2166; 0.3359 0.1803 0.4649; 0.5186 0.4092 0.4656; 0.3339 0.9841 0.7071; 0.5165 0.2406 0.7023; 0.3238 0.1699 0.9470; 0.4949 0.4246 0.9492; 0.3476 0.4888 0.2193; 0.5039 0.7669 0.1972; 0.3459 0.6766 0.4649; 0.5182 0.9084 0.4531; 0.3205 0.4944 0.6970; 0.5154 0.7536 0.7003; 0.3409 0.6586 0.9727; 0.5000 0.9018 0.9443; 0.6697 0.0006 0.2088; 0.8336 0.2319 0.2006; 0.6711 0.1659 0.4539; 0.8331 0.4117 0.4593; 0.6705 0.9998 0.7135; 0.8336 0.2455 0.6996; 0.6779 0.1718 0.9460; 0.8200 0.4041 0.9621; 0.6527 0.4899 0.2080; 0.8418 0.7658 0.2031; 0.6675 0.6634 0.4555; 0.8389 0.9197 0.4549; 0.6827 0.5084 0.6978; 0.8365 0.7586 0.7141; 0.6578 0.6616 0.9646; 0.8495 0.9309 0.9441"}}, "run_times": ["one phase's search with PET-MAD, and its r²SCAN+rVV10 relaxations in our DFT code, 2 runs (96 atoms): 183 to 266 s each on 4 vCPUs (AMD EPYC).", "one phase's r²SCAN+rVV10 relaxations in our DFT code as a clamped film, with starts and steps from PET-MAD (96 atoms): 100 s on 8 vCPUs (AMD EPYC).", "r²SCAN+rVV10 relaxations and responses to fields and strains, for 1 phase, in our DFT code (96 atoms): 899 s on 16 vCPUs (AMD EPYC).", "the phases relaxed again in r²SCAN, in our DFT code, with steps from PET-MAD (96 atoms): 49 s on 8 vCPUs (AMD EPYC).", "r²SCAN relaxations and responses to fields and strains, for 1 phase, in our DFT code (96 atoms): 504 s on 16 vCPUs (AMD EPYC).", "the phases relaxed again in PBEsol, in our DFT code, with steps from PET-MAD (96 atoms): 49 s on 8 vCPUs (AMD EPYC).", "PBEsol relaxations and responses to fields and strains, for 1 phase, in our DFT code (96 atoms): 408 s on 16 vCPUs (AMD EPYC).", "the phases relaxed again in LDA, in our DFT code, with steps from PET-MAD (96 atoms): 51 s on 8 vCPUs (AMD EPYC).", "LDA relaxations and responses to fields and strains, for 1 phase, in our DFT code (96 atoms): 365 s on 16 vCPUs (AMD EPYC).", "HSE06 single points in our DFT code, with a search for lower electronic states (96 atoms): 10 s on one H200."]}